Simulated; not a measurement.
{"material": "amorphous SiO₂/largely crystalline HfO₂ with an oxide layer of 75% Ba and 25% Ta", "family": "dipole layers between amorphous silica and largely crystalline hafnia", "design": {"dopant": "Ta", "codopant": "Ba", "share": 75}, "added_cations_1e14_per_cm2": {"Ba": 5.44, "Ta": 1.81}, "method": "Learned potentials made this structure. NEP89 quenched the two films, and PET-MAD relaxed them, and then, with every mass set to 25 u, melted the middle of the stack at 5000 K, held it at 3200 K for 4.5 ps, cooled it to 1400 K in 9 ps and then to 100 K, and relaxed it. r²SCAN at 500 eV (PAW, Γ point, dipole correction) then relaxed it for up to 12 steps, towards 0.12 eV/Å. Atoms tagged 0 stayed where the potentials put them, and those tagged 2 moved as one body. The undoped stacks' and crystalline oxides' values were calculated beforehand in the DFT code, with the same PAW files. A threshold shift is the vacuum step of a blank, which is the same stack with a layer of HfO₂, less this stack's.", "check_against_measurements": "This method missed its check: for six elements, differences between mean shifts were 0.32 V off, where 0.25 was allowed and predicting no change gives 0.44. That supports a large change's direction, and not its size. The other quantities are unchecked. No measured shift was compared for Ba.", "limits": "There is no silicon channel, gate metal or fixed charge, and the layer was put at the interface by hand. The potentials have no explicit long-range electrostatics. PET-MAD's energies favour large dipoles more than r²SCAN's do, so it probably exaggerates differences between layers. The slab's free faces can set its gap. The melt's height is fixed by an assumed volume for each oxide, which the added thickness mostly repeats.", "note": "This is one small glass. Its step scatters from glass to glass by 0.6 to 1.2 V, depending on the layer, so only the mean of many is a prediction. A state's shares are as the DFT code divides it among the atoms, and another division would give other shares.", "zero_of_the_shifts": "The blank only adds HfO₂ to HfO₂, which should shift nothing, yet its vacuum step lies 0.26 ± 0.05 V from that of the stack with no layer, for an unknown cause. So the zero of these shifts is unsure by about that much, and those from the blank were mostly more negative than the measured ones.", "threshold_shift_of_all_cells_V": {"mean": -1.09, "standard_error": 0.079, "cells": 127, "mean_from_the_stack_with_no_layer": -0.825}, "r2SCAN": {"vacuum_step_hafnia_less_silica_eV": -0.554, "slab_gap_eV": 3.599, "highest_filled_state_shares": {"O": 0.95, "Si": 0.0, "Hf": 0.05, "Ba": 0.0, "Ta": 0.0}, "lowest_empty_state_shares": {"O": 0.39, "Si": 0.0, "Hf": 0.13, "Ba": 0.01, "Ta": 0.46}, "threshold_shift_V": -1.054, "largest_force_left_eV_per_angstrom": 0.098, "dopants": {"Ba": {"effective_coordination_number": 4.65, "oxygen_bond_angstrom": 2.623, "share_of_its_oxygens_on_Si": 0.32, "share_of_its_oxygens_on_Hf": 0.64}, "Ta": {"effective_coordination_number": 4.67, "oxygen_bond_angstrom": 1.927, "share_of_its_oxygens_on_Si": 0.2, "share_of_its_oxygens_on_Hf": 0.7}}, "Si_O_Si_bridges": 45, "oxygens_on_one_Si": 6, "O_O_bonds": 0}, "structure_from_the_learned_potentials": {"cell_angstrom": [10.5, 10.5, 30.0], "elements": "O O O Si O Si O Si O O O Si Si O Si O Si O O Si O O O Si Si O O O Si Si O Si O Si O Si O Si O Si O O Si O Si O O O O Si O O O O O O O O O O Si O Si O Si O O O O O Si O Hf Hf O Hf O O O O O O Hf O Hf Hf O Hf O Hf O O O O O Hf Hf Hf O O Hf O Hf O O O O Hf Hf O O O Hf O O O Hf O O Hf O O O Hf O O O O O O Hf O Hf O O O Hf O O Hf O O Hf O O Ba Ba O Ta Ba O O O Ta O O Ba O O O O Ba Ba", "tags": "1110100110100011111010010000001110010101011001001011010100111100100011102221121221221211112211121112121211212121221211222122212121112122121212211111111111111111111", "positions_angstrom": [[2.834, 5.56, 10.041], [3.607, 1.28, 12.088], [4.612, 0.136, 9.944], [3.048, 6.274, 8.62], [5.747, 5.996, 10.054], [3.704, 4.766, 6.155], [3.866, 1.414, 7.665], [3.451, 0.067, 11.086], [0.583, 9.043, 12.367], [5.513, 8.206, 5.54], [6.278, 4.749, 12.238], [8.765, 9.824, 6.473], [5.03, 0.634, 8.482], [2.208, 0.648, 5.716], [2.053, 8.588, 12.84], [6.425, 9.876, 12.302], [5.671, 7.333, 9.166], [8.576, 8.359, 11.676], [8.505, 1.596, 9.984], [8.962, 6.721, 6.664], [3.104, 4.362, 12.15], [8.94, 5.704, 7.944], [10.147, 10.12, 5.628], [2.708, 5.659, 13.094], [7.987, 1.631, 8.459], [7.657, 6.452, 5.693], [0.04, 3.918, 9.101], [5.44, 9.821, 7.591], [5.764, 9.775, 5.984], [8.961, 4.293, 8.74], [3.302, 9.209, 12.014], [6.925, 8.536, 11.704], [0.517, 1.46, 8.905], [3.611, 1.467, 6.065], [2.461, 5.691, 5.552], [5.776, 5.94, 13.254], [8.666, 0.412, 7.663], [9.048, 1.821, 11.491], [1.766, 6.825, 7.799], [0.853, 10.404, 9.193], [6.324, 6.992, 7.738], [7.802, 4.377, 9.971], [3.392, 4.118, 10.561], [6.371, 1.542, 8.532], [6.106, 6.777, 6.132], [9.328, 0.363, 12.13], [8.414, 3.063, 7.81], [5.112, 5.533, 5.729], [2.093, 10.47, 10.195], [1.471, 6.856, 6.19], [6.416, 8.375, 10.135], [10.175, 9.586, 9.948], [4.819, 0.511, 5.388], [2.804, 7.843, 16.914], [8.879, 8.308, 7.069], [4.957, 3.658, 10.322], [3.632, 4.993, 7.775], [3.628, 3.132, 5.742], [4.204, 6.113, 13.616], [0.081, 2.521, 11.32], [9.775, 9.435, 11.518], [6.458, 7.284, 12.718], [1.202, 9.896, 6.135], [1.726, 8.403, 5.655], [6.294, 4.61, 10.59], [1.096, 9.805, 7.739], [4.09, 7.516, 8.818], [7.354, 10.024, 5.656], [8.078, 2.709, 12.346], [2.367, 2.991, 10.029], [0.789, 2.717, 9.85], [10.402, 6.494, 5.922], [4.177, 9.398, 24.178], [9.434, 9.393, 24.19], [5.324, 0.645, 24.612], [2.577, 9.488, 20.341], [5.204, 2.598, 17.58], [0.398, 2.393, 22.793], [1.452, 9.723, 18.655], [5.65, 5.897, 22.793], [5.32, 4.148, 24.607], [4.192, 8.484, 19.665], [4.173, 5.894, 24.177], [8.18, 2.393, 22.607], [10.353, 2.364, 16.333], [1.515, 0.645, 23.075], [10.056, 2.51, 14.464], [9.973, 9.95, 18.266], [7.552, 5.686, 19.067], [8.562, 6.989, 20.227], [0.401, 9.394, 22.795], [8.175, 5.896, 22.606], [1.729, 0.835, 20.977], [4.229, 3.052, 15.189], [4.395, 3.951, 20.045], [1.51, 7.644, 23.071], [8.089, 2.192, 20.553], [3.545, 2.275, 20.657], [6.814, 7.832, 20.879], [2.884, 0.65, 24.55], [6.916, 1.195, 17.108], [0.077, 7.639, 24.605], [6.066, 4.181, 19.075], [5.32, 7.645, 24.608], [5.334, 5.209, 17.393], [6.881, 0.654, 20.99], [8.138, 0.645, 24.568], [3.119, 1.947, 16.969], [4.175, 2.394, 24.18], [1.178, 0.793, 16.53], [2.923, 5.891, 22.588], [9.49, 4.443, 16.535], [1.511, 4.143, 23.072], [2.929, 9.406, 22.59], [10.161, 6.048, 19.244], [5.655, 9.398, 22.798], [0.64, 2.358, 20.032], [6.841, 3.807, 20.929], [2.88, 4.146, 24.546], [9.432, 2.39, 24.19], [0.395, 5.892, 22.79], [9.626, 0.94, 19.798], [8.135, 7.645, 24.563], [6.765, 4.145, 23.089], [0.077, 4.142, 24.607], [6.341, 5.408, 14.704], [2.928, 2.392, 22.589], [4.292, 0.424, 20.527], [2.881, 7.647, 24.54], [0.239, 3.117, 18.266], [5.845, 9.555, 20.198], [9.571, 3.576, 20.456], [9.429, 5.891, 24.189], [8.917, 8.578, 19.189], [8.134, 4.144, 24.563], [8.184, 9.402, 22.607], [9.245, 4.471, 18.532], [0.081, 0.642, 24.61], [1.606, 7.894, 20.97], [6.77, 0.646, 23.092], [7.626, 2.907, 18.616], [5.654, 2.395, 22.799], [6.765, 7.646, 23.09], [1.813, 3.74, 20.918], [2.126, 8.986, 14.438], [5.985, 1.452, 13.31], [8.911, 4.548, 13.81], [3.544, 0.015, 16.556], [1.903, 9.368, 16.356], [5.324, 8.535, 16.533], [6.409, 10.167, 18.391], [2.585, 2.107, 18.878], [6.312, 0.198, 15.641], [5.616, 4.005, 15.937], [0.099, 8.8, 16.638], [7.107, 2.94, 15.77], [1.886, 2.372, 13.527], [8.964, 0.883, 17.096], [1.633, 5.087, 14.108], [2.085, 7.007, 12.486], [1.8, 3.2, 16.197], [1.27, 5.798, 16.434], [2.701, 5.98, 19.931]]}, "structure_after_r2SCAN": {"cell_angstrom": [10.5, 10.5, 30.0], "elements": "O O O Si O Si O Si O O O Si Si O Si O Si O O Si O O O Si Si O O O Si Si O Si O Si O Si O Si O Si O O Si O Si O O O O Si O O O O O O O O O O Si O Si O Si O O O O O Si O Hf Hf O Hf O O O O O O Hf O Hf Hf O Hf O Hf O O O O O Hf Hf Hf O O Hf O Hf O O O O Hf Hf O O O Hf O O O Hf O O Hf O O O Hf O O O O O O Hf O Hf O O O Hf O O Hf O O Hf O O Ba Ba O Ta Ba O O O Ta O O Ba O O O O Ba Ba", "tags": "1110100110100011111010010000001110010101011001001011010100111100100011102221121221221211112211121112121211212121221211222122212121112122121212211111111111111111111", "positions_angstrom": [[2.805, 5.546, 10.027], [3.825, 1.196, 12.13], [4.672, 0.07, 9.925], [3.048, 6.274, 8.62], [5.707, 5.928, 10.038], [3.704, 4.766, 6.155], [3.866, 1.414, 7.665], [3.546, 0.037, 11.091], [0.684, 8.942, 12.394], [5.513, 8.206, 5.54], [6.249, 4.53, 12.171], [8.765, 9.824, 6.473], [5.03, 0.634, 8.482], [2.208, 0.648, 5.716], [2.18, 8.534, 12.841], [6.486, 9.6, 12.42], [5.675, 7.288, 9.181], [8.704, 8.25, 11.633], [8.49, 1.587, 10.002], [8.962, 6.721, 6.664], [3.238, 4.353, 12.125], [8.94, 5.704, 7.944], [10.147, 10.12, 5.628], [2.912, 5.601, 13.148], [7.987, 1.631, 8.459], [7.657, 6.452, 5.693], [0.04, 3.918, 9.101], [5.44, 9.821, 7.591], [5.764, 9.775, 5.984], [8.961, 4.293, 8.74], [3.371, 9.144, 11.94], [7.053, 8.333, 11.726], [0.515, 1.444, 8.936], [3.611, 1.467, 6.065], [2.461, 5.691, 5.552], [5.966, 5.71, 13.261], [8.666, 0.412, 7.663], [9.087, 1.743, 11.505], [1.766, 6.825, 7.799], [0.926, 10.403, 9.211], [6.324, 6.992, 7.738], [7.796, 4.35, 9.952], [3.404, 4.109, 10.524], [6.371, 1.542, 8.532], [6.106, 6.777, 6.132], [9.396, 0.267, 12.088], [8.414, 3.063, 7.81], [5.112, 5.533, 5.729], [2.167, 10.542, 10.212], [1.471, 6.856, 6.19], [6.494, 8.261, 10.161], [10.31, 9.503, 9.956], [4.819, 0.511, 5.388], [3.238, 7.724, 16.859], [8.879, 8.308, 7.069], [4.93, 3.606, 10.178], [3.632, 4.993, 7.775], [3.628, 3.132, 5.742], [4.418, 5.997, 13.667], [0.08, 2.506, 11.342], [9.887, 9.34, 11.516], [6.718, 6.998, 12.676], [1.202, 9.896, 6.135], [1.726, 8.403, 5.655], [6.266, 4.526, 10.535], [1.096, 9.805, 7.739], [4.09, 7.516, 8.818], [7.354, 10.024, 5.656], [8.167, 2.561, 12.479], [2.349, 2.979, 10.072], [0.775, 2.714, 9.872], [10.402, 6.494, 5.922], [4.797, 9.284, 24.329], [10.054, 9.28, 24.341], [5.944, 0.531, 24.763], [3.156, 9.376, 20.47], [5.734, 2.448, 17.703], [1.018, 2.279, 22.945], [1.991, 9.597, 18.824], [6.269, 5.783, 22.944], [5.94, 4.034, 24.758], [4.775, 8.385, 19.734], [4.793, 5.781, 24.329], [8.8, 2.28, 22.758], [10.784, 2.244, 16.473], [2.135, 0.531, 23.227], [10.44, 2.31, 14.602], [10.522, 9.838, 18.441], [8.104, 5.575, 19.24], [9.139, 6.854, 20.394], [1.02, 9.281, 22.946], [8.795, 5.783, 22.758], [2.328, 0.725, 21.12], [4.64, 2.816, 15.361], [4.958, 3.838, 20.165], [2.13, 7.53, 23.223], [8.658, 2.081, 20.707], [4.113, 2.159, 20.789], [7.403, 7.715, 21.032], [3.504, 0.536, 24.702], [7.423, 1.043, 17.251], [0.697, 7.526, 24.756], [6.63, 4.069, 19.21], [5.939, 7.532, 24.76], [5.924, 5.062, 17.484], [7.476, 0.534, 21.147], [8.758, 0.532, 24.72], [3.534, 1.791, 17.056], [4.794, 2.281, 24.331], [1.649, 0.678, 16.711], [3.543, 5.778, 22.74], [9.941, 4.272, 16.685], [2.131, 4.029, 23.224], [3.548, 9.292, 22.742], [10.72, 5.924, 19.359], [6.275, 9.284, 22.95], [1.218, 2.234, 20.16], [7.416, 3.693, 21.07], [3.5, 4.033, 24.698], [10.052, 2.277, 24.341], [1.015, 5.778, 22.941], [10.204, 0.83, 19.954], [8.754, 7.532, 24.715], [7.385, 4.032, 23.24], [0.697, 4.028, 24.759], [6.585, 5.119, 14.664], [3.547, 2.279, 22.74], [4.87, 0.307, 20.684], [3.501, 7.533, 24.692], [0.778, 2.997, 18.398], [6.418, 9.447, 20.389], [10.15, 3.459, 20.601], [10.049, 5.778, 24.34], [9.504, 8.447, 19.36], [8.754, 4.031, 24.714], [8.804, 9.289, 22.759], [9.783, 4.334, 18.695], [0.701, 0.528, 24.762], [2.213, 7.781, 21.119], [7.389, 0.533, 23.244], [8.167, 2.778, 18.766], [6.274, 2.282, 22.951], [7.384, 7.532, 23.241], [2.4, 3.605, 21.064], [2.342, 8.974, 14.418], [6.219, 1.154, 13.523], [9.211, 4.308, 13.955], [3.984, -0.126, 16.565], [2.335, 9.263, 16.347], [5.771, 8.383, 16.892], [6.968, 10.062, 18.587], [3.137, 1.994, 19.002], [6.806, -0.014, 15.841], [6.058, 3.786, 16.07], [0.567, 8.701, 16.779], [7.58, 2.78, 15.844], [2.217, 2.345, 13.609], [9.464, 0.753, 17.264], [1.876, 4.998, 14.189], [2.263, 6.945, 12.569], [2.222, 3.064, 16.274], [1.671, 5.696, 16.545], [3.212, 5.834, 20.072]]}, "run_times": ["melt and quench of 2 cells with the learned potential PET-MAD, 64 runs (163 atoms): 2,052 to 5,131 s each on 4 vCPUs (AMD EPYC, Intel Xeon).", "r²SCAN relaxation, 128 runs (163 atoms): 124 to 1,197 s each on 16 vCPUs (AMD EPYC, Intel Xeon).", "HSE06 single point, 4 runs (163 atoms): 412 to 1,347 s each on 16 vCPUs (AMD EPYC, Intel Xeon)."]}